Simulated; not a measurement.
{"formula": "TiAl28", "space_group": "I-43m", "property": "Bader charges", "method": {"name": "r²SCAN, with Bader's analysis of the density", "program": "our DFT code", "known_error": "In our tests on over 100 crystals, our DFT code's and VASP's mean charges of an element differed by 0.01 e in the median, and by about 0.3 e at most, in perchlorates, where our DFT code's match a calculation with all the electrons."}, "notes": ["Sites are numbered by element in the order of the structure's list, and are given only where an element's atoms differ by 0.05 e or more.", "A Bader charge is not an oxidation state: in a salt it's usually smaller, and in an alloy it also counts how the atoms share the space.", "Our own script averages the atoms' charges, and gives any maximum of the density on a bond between two like atoms of a non-metal or metalloid to those atoms.", "Electrons between the atoms, as in an electride, count as an atom's unless the density has a maximum there."], "structure": {"cell": {"a": 9.804}, "sites": [["Ti", "2a", 0, 0, 0], ["Al", "8c", 0.1718, 0.1718, 0.1718], ["Al", "24g", 0.0931, 0.0931, 0.7165], ["Al", "24g", 0.1389, 0.1389, 0.4514]], "relaxed_in": "r²SCAN", "starting_structure": "a calculated one from the Open Quantum Materials Database"}, "values": {"mean_charges_e": {"Ti": 1.1, "Al": -0.04}, "charges_of_unlike_sites_e": {"Al1": 0.22, "Al2": -0.19, "Al3": 0.02}, "mean_basin_volumes_Å3": {"Ti": 12.6, "Al": 16.4}}, "ground_state": {"method": "r²SCAN", "program": "our DFT code", "energy_above_hull_meV_per_atom": 90, "magnetic_order": "none"}, "run_times": {"this_property": ["Our DFT code, r²SCAN single point with Bader charges (29 atoms, 6×6×6 k-mesh): 24 s on 16 vCPUs (Intel Xeon)."]}}